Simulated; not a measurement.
{"formula": "WMo2Te4Se2", "space_group": "P3m1", "property": "refractive index and optical absorption", "method": {"name": "r²SCAN+rVV10 by independent particles, moved to HSE06's gap, without excitons, local fields, phonons or spin–orbit coupling", "program": "dft", "known_error": "In our test on PbTe, whose gap spin–orbit coupling nearly closes, this method falsely made it a solar cell of 28% efficiency."}, "notes": ["Local fields would lower the index and the absorption most for light polarised perpendicular to its layers. In our tests on four layered semiconductors, that index less the one within the layers was 0.2 to 0.6 too high, so a large birefringence may be half the real one, and a small one many times too small or of the wrong sign. If p, d or f levels of W and Te form a band edge, spin–orbit coupling mixes them, which can brighten a weak or forbidden transition, though not one that parity forbids, and can shrink the spread between polarisations.", "The remaining notes are on the crystal's structure and ground state.", "With spin–orbit coupling a gap in r²SCAN+rVV10 is usually too narrow, so it needn't be nearer the real one than the gap without."], "caution": "Some of these results are doubtful; see the notes after them.", "structure": {"cell": {"a": 3.457, "c": 21.421}, "sites": [["W", "1a", 0, 0, 0], ["Mo", "1a", 0, 0, 0.348], ["Mo", "1b", "1/3", "2/3", 0.6647], ["Te", "1a", 0, 0, 0.5794], ["Te", "1a", 0, 0, 0.7499], ["Te", "1b", "1/3", "2/3", 0.0855], ["Te", "1b", "1/3", "2/3", 0.9144], ["Se", "1b", "1/3", "2/3", 0.2728], ["Se", "1b", "1/3", "2/3", 0.4232]], "relaxed_in": "r²SCAN+rVV10", "starting_structure": "a calculated one from the Alexandria database"}, "values": {"refractive_index_at_long_wavelengths": 3.79, "electronic_permittivity": 14.3, "refractive_index_at_589_nm": 4.62, "refractive_index_at_589_nm_by_polarisation": {"across c": 5.02, "along c": 3.78}, "birefringence_at_long_wavelengths": 0.838, "birefringence_at_589_nm": 1.24, "abbe_number": null, "onset_of_direct_absorption_at_1_per_μm_eV": 1.36, "onset_above_band_gap_eV": 0.9, "onset_of_direct_absorption_at_10_per_μm_eV": 1.67, "direct_absorption_at_589_nm_per_μm": 32, "efficiency_of_an_ideal_solar_cell_0.5_μm_thick_by_direct_absorption_percent": 6.3}, "ground_state": {"method": "r²SCAN+rVV10", "program": "dft", "energy_above_hull_meV_per_atom": 65, "magnetic_order": "none"}, "notes_on_the_results": {"notes": ["Spin–orbit coupling takes much of HSE06's gap, so this spectrum, which lacks it, may be far from the real one.", "Every transition is moved up by 0.21 eV, which makes the least direct gap 0.46 eV, as in HSE06. That is also its band gap.", "The transition across r²SCAN+rVV10's least direct gap, at H, is forbidden or nearly so: its Kane energy 2|p|²/m is under 0.01 eV. The first transition at that point whose mean Kane energy is 1 eV or more lies 0.92 eV higher.", "Direct absorption that is under 1 per μm, but can still matter in a thick piece, begins at the least direct gap of 0.46 eV.", "Some polarisation reaches 1 per μm at 1.36 eV, and at 1.67 eV all of them do, a spread of 0.31 eV. By axis, it is first reached at 1.36 eV across c and 1.67 eV along c.", "Up to 7 eV, the mean ε₂, smoothed by 0.1 eV, has peaks of 15 at 2.6 eV and 16 at 4.3 eV.", "Light of 589 nm lies above the direct gap, so the index there is the real part of a complex one, which we haven't tested and which can change fast with the wavelength. The mean index doesn't rise from 656 nm to 486, where it is 4.56 and 4.21, so it has no Abbe number.", "Sunlight (AM1.5G) offers 66.8 mA/cm² above the band gap of 0.46 eV, of which a film 500 nm thick on a mirror, with no reflection at its front, absorbs 35.4. With only the radiative loss of a perfect absorber with that gap, a film's efficiency would be 6.3%.", "Spin–orbit coupling, which is left out, narrows the least direct gap by 0.33 eV, and may move the onsets by as much. A solar cell's efficiency could be far from this one.", "Spin–orbit coupling may invert these bands, which would make this spectrum's edge false.", "The onsets share the error of HSE06's gap. In our tests on 27 semiconductors to which it gave under 1 eV, HSE06 missed the measured gap by 0.2 eV on average.", "The remaining notes are on the crystal's structure and ground state.", "Another structure of this formula, one from the Materials Project in space group P3m1 too but with its atoms arranged differently, lies 24 meV per atom below the crystal.", "In r²SCAN+rVV10, a gap as narrow as this crystal's is often half the real one, or less."]}, "run_times": {"this_property": ["HSE06 single point with band energies, 2 runs (9 atoms, 144 k-points, bands at 3 k-points): 51 s to 2.5 min each on 16 vCPUs.", "HSE06 single point (9 atoms, 144 k-points): 41 s on 16 vCPUs (AMD EPYC).", "r²SCAN+rVV10 single point with independent-particle optics (9 atoms, 200 k-points, 125 bands, k·p interpolation between the k-points): 85 s on 4 vCPUs (Intel Xeon).", "r²SCAN+rVV10 single point with independent-particle optics (9 atoms, 200 k-points, 1 k-point for the optics, 27 empty bands): 59 s on 4 vCPUs (Intel Xeon).", "Together these used 74 vCPU-minutes."]}}